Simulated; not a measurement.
{"formula": "Mg7Al", "space_group": "I4/mmm", "property": "orbital make-up of the electronic states", "method": {"name": "r²SCAN, with Löwdin's projections of the states", "program": "our DFT code", "known_error": "In our tests on 61 crystals, our DFT code and VASP agreed within 0.05 eV on a centre and 1 point on a share nine times in ten, but another choice of orbitals often changes a share by 10 to 60% of itself, and typically moves a centre by 0.1 eV, or by 0.3 for an early metal's d and 0.7 for a metal's p."}, "notes": ["Our DFT code projects the states on free atoms' orbitals, made orthogonal by Löwdin's method, and our own script averages over energy, so counts and shares are approximate.", "A shell's centre is the mean energy of the middle 80% of its filled states, over all its element's atoms, and its marks are the means around their 10% and 90% points. Its count includes its share of the bonds, so a formally empty shell has one too.", "Energies are from the Fermi level, and states are counted down to −17 eV. A shell may have gaps between its marks, so its centre is a mean and needn't be a level. Weight in a distant band can pull a mark far out, and the centre too.", "Densities of states are of both spins, and are converged to about 5%, except beside narrow peaks and in dips. Those at the Fermi level are averaged over about 0.1 eV, so beside a steep edge they take in its tail."], "caution": "Some of these results are doubtful; see the notes after them.", "structure": {"cell": {"a": 4.418, "c": 17.735}, "sites": [["Mg", "2a", 0, 0, 0], ["Mg", "4e", 0, 0, 0.2483], ["Mg", "8g", 0, 0.5, 0.1198], ["Al", "2b", 0, 0, 0.5]], "relaxed_in": "r²SCAN", "starting_structure": "a calculated one from the Alexandria database"}, "values": {"filled_shells": {"Al 3p": {"electrons_per_atom": 3.6, "centre_eV": -2.45, "lower_mark_eV": -5.1, "upper_mark_eV": -0.5}}, "states_at_the_fermi_level_per_eV_per_atom": 0.36, "mean_states_per_eV_per_atom_in_ranges_from_the_fermi_level": {"−1.5 to 0 eV": 0.38, "−0.3 to 0 eV": 0.37, "0 to 0.3 eV": 0.39, "0 to 1.5 eV": 0.42}, "shares_at_the_fermi_level_percent": {"Al 3p": 18, "the rest": 82}, "states_at_the_fermi_level_per_eV_per_atom_of_its_element": {"Al 3p": 0.53}}, "ground_state": {"method": "r²SCAN", "program": "our DFT code", "energy_above_hull_meV_per_atom": 23, "magnetic_order": "none"}, "notes_on_the_results": {"notes": ["Within 1.5 eV of the Fermi level the density of states, per eV and atom and averaged over about 0.1 eV, is highest (0.47) at +1.30 eV. Within 1.5 eV of the Fermi level it is lowest (0.35) at the lower end of that range.", "The rest of the states lies in shells that aren't named, such as most elements' outer s, or in no orbital, as between the atoms. At the Fermi level it is so large that the named shells are a poor description. Most metals' empty p shells aren't projected on, so their neighbours' counts and shares take in part of that weight."]}, "run_times": {"this_property": ["Our DFT code, r²SCAN single point with density of states (8 atoms, 8×8×8 k-mesh, 15×15×15 k-mesh for the density of states): 13 s on 16 vCPUs (AMD EPYC)."]}}